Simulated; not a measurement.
{"formula": "Ti2MnNiPd2Al2", "space_group": "P-4m2", "property": "optical response and colour of a metal", "method": {"name": "r²SCAN", "program": "dft", "known_error": "In our tests on 21 metals, its reflectance near 633 nm missed the measured one by 4 percentage points in the median, but by 19 to 28 in copper, TiN and AuAl₂, and in an earlier test by 38 in VN."}, "notes": ["The spectrum is that of independent particles, without local fields or spin–orbit coupling. The free electrons' damping isn't calculated, but taken as 0.1 eV. The transitions between bands are smeared by 0.1 eV, and their lifetimes, which would smooth peaks and dips, are left out.", "A reflectance is a flat surface's at normal incidence, and the colour is that of its mirror reflection in daylight. They and ε are means over polarisations. The film is free-standing and has that mean ε, and the sunlight is AM1.5G. The sphere is far smaller than the wavelength, and a value for a range is a mean over photon energy.", "The lowest plasmon is taken as the first energy at which ε₁ rises through zero with an ε₂ under 2, or under 5 if that zero is sharp. The strongest peak of energy loss can lie far higher. Over 8 eV ε₁ often grazes zero, so the plasmon can be many eV wide, and another zero could have counted. Its energy hasn't been tested against measurement."], "values": {"unscreened_plasma_energy_of_free_electrons_eV": 3.54, "least_unscreened_plasma_energy_over_polarisations_eV": 3.47, "polarisation_of_plasmon_and_onset": "none, as they are those of the mean ε", "lowest_plasmon_eV": 16.06, "interband_onset_eV": null, "reflectance_percent": {"450 nm": 54, "550 nm": 53, "633 nm": 52, "650 nm": 51}, "permittivity_at_633_nm": {"ε1": 9.3, "ε2": 23}, "interband_ε2": {"0.5 eV": 38, "0.75 eV": 24, "1 eV": 21, "1.25 eV": 20, "1.5 eV": 22, "2 eV": 23, "3 eV": 21, "5 eV": 7.0}, "colour_CIELAB": {"L*": 77, "a*": 0, "b*": -1, "C*": 1}, "sunlight_absorbed_by_an_opaque_piece_percent": 47, "daylight_through_a_10_nm_film_percent": 19, "width_of_hyperbolic_range_eV": 0.0, "absorption_of_a_small_sphere_in_water_um2_per_um3": {"400 to 700 nm": 11, "700 to 1350 nm": 4.7}, "mean_interband_ε2_from_800_to_2500_nm": 23}, "structure": {"cell": {"a": 4.247, "c": 6.069}, "sites": [["Ti", "2g", 0, 0.5, 0.2487], ["Mn", "1a", 0, 0, 0], ["Ni", "1c", 0.5, 0.5, 0.5], ["Pd", "1b", 0.5, 0.5, 0], ["Pd", "1d", 0, 0, 0.5], ["Al", "2g", 0, 0.5, 0.7495]], "relaxed_in": "r²SCAN", "starting_structure": "a calculated one from the Open Quantum Materials Database"}, "ground_state": {"method": "r²SCAN", "program": "dft", "energy_above_hull_meV_per_atom": 48, "magnetic_order": "none"}, "notes_on_the_results": {"notes": ["The free electrons' plasma energy is 3.54 eV (3.5 across c and 3.7 along c). The mean ε₁ first rises through zero at 0.83 eV, but with an ε₂ of 25 that is too damped to count as a plasmon. The lowest zero that is sharp, or has little loss, is the plasmon at 16.06 eV.", "Up to 8 eV, the mean ε₂ of the transitions between bands has a local peak of 9.9 at 5.8 eV. It is already over 1 at 0.3 eV, the lowest energy that is looked at, so no onset is given. A clear window, in which it stays under 1 just above the plasmon, is looked for only where the plasmon lies under 5 eV.", "At 633 nm, depending on the polarisation, it reflects 51% across c and 53% along c, a contrast of 2 points.", "Between 0.5 and 5 eV, a small sphere of it in water absorbs with its most prominent peak at 4.68 eV, where its cross-section for each volume is 67 μm² per μm³ and ε is −1.2 + 6.6i for the polarisation that absorbs most. The sphere's plasmon needs ε₁ near −3.5 and a small ε₂.", "From 0.77 eV to 0.89 eV, ε₁ is negative for one polarisation and positive for another. But to count as hyperbolic it has to be larger in size than ε₂ in both, and no such range is 0.05 eV wide. Within that stretch it comes nearest at 0.87 eV, where ε is 3.3 + 28i across c and −2.1 + 17i along c."]}, "run_times": {"this_property": ["r²SCAN single point with independent-particle optics (8 atoms, 490 k-points, 245-point k-mesh for the optics, 117 bands, k·p interpolation between the k-points): 51 s on 4 vCPUs (AMD EPYC)."]}}